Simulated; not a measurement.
{"formula": "La4AsN2Te2", "space_group": "C2/m", "property": "band gap and magnetic moments under pressure", "method": {"name": "r²SCAN+rVV10, from cells of slightly less and more volume with the shape and atoms relaxed, at 0 K", "program": "dft", "known_error": "In our tests of r²SCAN on nine mostly stiff crystals without moments, the gap's dE/d ln V was on average 1.0 eV from the measured one and its dE/dP 7 meV per GPa, though a soft crystal's error per GPa can be many times that, and those tests say nothing of a magnet's slopes."}, "notes": ["The slopes leave out spin–orbit coupling, which can change them.", "The remaining notes are on the crystal's structure and ground state.", "Where the moments lie on non-metals, the gap in r²SCAN+rVV10 can be far narrower than a hybrid functional's.", "r²SCAN+rVV10 can choose the wrong magnetic order, or give one to a crystal that really has none."], "caution": "Some of these results are doubtful; see the notes after them.", "structure": {"cell": {"a": 16.514, "b": 4.248, "c": 7.565, "beta": 111.99}, "sites": [["La", "4i", 0.2147, 0, 0.1586], ["La", "4i", 0.4575, 0, 0.2356], ["As", "2a", 0, 0, 0], ["N", "4i", 0.3227, 0, 0.0187], ["Te", "4i", 0.1274, 0, 0.5193]], "relaxed_in": "r²SCAN+rVV10", "starting_structure": "a calculated one from the Alexandria database"}, "values": {"gap_slope_with_pressure_meV_per_GPa": -5.5, "gap_slope_with_log_volume_eV": 0.29, "least_direct_gap_slope_with_log_volume_eV": -1.16, "log_moment_slope_with_log_volume": 0.4, "hydrostatic_bulk_modulus_GPa": 53.2}, "ground_state": {"method": "r²SCAN+rVV10", "program": "dft", "energy_above_hull_meV_per_atom": 78, "band_gap_eV": 0.44, "band_gap_with_spin_orbit_eV": 0.38, "magnetic_order": "antiferromagnetic"}, "notes_on_the_results": {"notes": ["With 2% less and more volume (steps of 0.02 in ln V), and the shape and atoms relaxed, in the same magnetic order, the pressure changes by +1.12 and −1.01 GPa, which is a bulk modulus of 53.2 GPa. Each 1% of volume changes a by 0.37%, b by 0.27% and c by 0.35%, and the angles too.", "The r²SCAN+rVV10 gap changes by −6 meV when squeezed and by +6 meV when stretched, so dE/d ln V is 0.29 eV and dE/dP is −5.5 meV per GPa.", "The least direct gap changes by +21 meV when squeezed and by −26 meV when stretched, so its dE/d ln V is −1.16 eV and its dE/dP is 21.8 meV per GPa.", "The integral of the spin density's size, which is 0.11 μB per atom, changes by −0.85% when squeezed and by +0.75% when stretched, so d ln m/d ln V is 0.40.", "A slope of under 1 eV in the volume is within the method's error, so even its sign is unsure."]}, "run_times": {"this_property": ["r²SCAN+rVV10 relaxation in a fixed cell, 7 runs (18 atoms, 84 k-points, spin-polarised): from 28 s (4 steps) to 89 s (5 steps) on 16 vCPUs, summing to 7.5 min.", "r²SCAN+rVV10 single point with band energies, 3 runs (18 atoms, 84 k-points, bands at 38 k-points, spin-polarised): 38 to 44 s each on 16 vCPUs, summing to 2.1 min.", "Together these used 2.6 vCPU-hours."]}}